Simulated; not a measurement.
{"formula": "RbBiO2", "space_group": "C2/c", "property": "phonon spectrum", "method": {"name": "harmonic phonons by finite displacements in r²SCAN", "program": "The DFT code for the forces and phonopy 4.13 for the interpolation, with our own scripts for the force constants and sums", "known_error": "In our tests of r²SCAN on insulators without moments, the highest optical frequency at Γ, without any longitudinal shift, was typically 1.3% from the measured one (91 crystals) and the entropy at 298 K 1.2% (62), with nine in ten within about 6 and 4%, but one soft polar mode was 30% too low."}, "notes": ["The force constants are from frozen waves at 6 distinct wavevectors, on a superlattice that is at least 11 Å across.", "The LO–TO splitting is from Born charges and ε∞ found by perturbation theory with r²SCAN.", "The optical frequencies at Γ are without the shift of the longitudinal modes.", "The sums over the modes are given whether or not the crystal survives to each temperature, and leave out anharmonicity and thermal expansion.", "An instability between the calculated wavevectors could be missed, as could a weak one to a uniform strain.", "The Debye temperature is that of a Debye spectrum with the same mean frequency, and can lie far from the usual one, which rests on the sound waves.", "Wavevectors q are in the reciprocal axes of the conventional cell. After ≡ comes the shortest equivalent one.", "The vibrations are calculated without spin–orbit coupling, which can shift them with such heavy atoms."], "caution": "Some of these results are doubtful; see the notes after them.", "structure": {"cell": {"a": 8.089, "b": 8.503, "c": 5.982, "beta": 123.83}, "sites": [["Rb", "4e", 0, 0.1345, 0.25], ["Bi", "4e", 0, 0.5971, 0.25], ["O", "8f", 0.1818, 0.4403, 0.2149]], "relaxed_in": "r²SCAN", "starting_structure": "a calculated one from the Materials Project"}, "values": {"has_imaginary_modes": false, "highest_frequency_cm-1": 595, "optical_frequencies_at_gamma_cm-1": [59, 80, 81, 87, 88, 103, 104, 126, 139, 148, 159, 211, 225, 281, 334, 361, 383, 461, 488, 531, 553], "highest_longitudinal_frequency_at_gamma_cm-1": 593, "frequencies_at_zone_boundary_cm-1": {"q = (1/2, 1/2, 0)": [29, 38, 50, 57, 68, 81, 85, 93, 105, 106, 132, 140, 152, 164, 216, 250, 292, 343, 357, 380, 485, 494, 542, 579], "q = (1, 0, 0) ≡ (0, 1, 0)": [29, 41, 50, 55, 65, 78, 80, 86, 95, 118, 134, 142, 154, 162, 227, 229, 298, 338, 373, 388, 472, 501, 552, 595], "q = (1/2, 1/2, 1/2)": [36, 49, 50, 56, 71, 71, 89, 90, 99, 110, 127, 131, 170, 175, 252, 254, 318, 340, 380, 382, 503, 509, 542, 575], "q = (0, 0, 1/2)": [41, 41, 55, 55, 66, 66, 89, 89, 103, 103, 131, 131, 167, 167, 249, 249, 320, 320, 408, 408, 497, 497, 539, 539], "q = (1, 0, 1/2)": [47, 47, 56, 56, 70, 70, 88, 88, 98, 98, 135, 135, 171, 171, 269, 269, 308, 308, 389, 389, 514, 514, 564, 564]}, "dispersion_cm-1": {"(ζ, 0, 0)": {"ζ = 0": [0, 0, 0, 59, 81, 81, 87, 88, 104, 114, 126, 139, 149, 159, 211, 252, 281, 334, 361, 383, 488, 521, 531, 553], "ζ = 1/4*": [12, 20, 38, 57, 79, 80, 86, 89, 106, 109, 129, 139, 150, 161, 212, 256, 282, 338, 359, 382, 489, 511, 538, 558], "ζ = 1/2*": [29, 34, 53, 54, 76, 77, 89, 90, 102, 104, 132, 139, 152, 164, 214, 257, 287, 343, 358, 381, 494, 495, 545, 571], "ζ = 3/4*": [39, 42, 43, 55, 69, 74, 86, 89, 99, 111, 135, 141, 153, 163, 220, 244, 294, 339, 368, 384, 480, 499, 550, 587], "ζ = 1": [29, 41, 50, 55, 65, 78, 80, 86, 95, 118, 134, 142, 154, 162, 227, 229, 298, 338, 373, 388, 472, 501, 552, 595]}, "(0, ζ, 0)": {"ζ = 0": [0, 0, 0, 59, 80, 81, 87, 103, 104, 104, 126, 139, 148, 159, 211, 225, 297, 334, 367, 383, 461, 488, 531, 593], "ζ = 1/4*": [13, 16, 18, 59, 74, 82, 86, 99, 101, 110, 127, 139, 149, 160, 213, 225, 297, 334, 367, 383, 463, 490, 534, 593], "ζ = 1/2*": [23, 30, 34, 58, 67, 80, 83, 96, 98, 114, 130, 141, 150, 161, 219, 227, 298, 336, 370, 385, 466, 495, 541, 594], "ζ = 3/4*": [28, 39, 46, 56, 64, 78, 80, 90, 97, 117, 133, 142, 152, 162, 224, 229, 298, 337, 372, 387, 470, 499, 549, 594], "ζ = 1": [29, 41, 50, 55, 65, 78, 80, 86, 95, 118, 134, 142, 154, 162, 227, 229, 298, 338, 373, 388, 472, 501, 552, 595]}, "(0, 0, ζ)": {"ζ = 0": [0, 0, 0, 59, 80, 81, 87, 88, 103, 104, 126, 139, 156, 159, 211, 281, 334, 361, 383, 438, 477, 488, 531, 553], "ζ = 1/8*": [3, 19, 30, 60, 76, 77, 88, 90, 102, 104, 125, 139, 155, 160, 216, 275, 324, 369, 370, 440, 482, 489, 530, 555], "ζ = 1/4*": [17, 35, 53, 60, 68, 70, 90, 92, 98, 103, 124, 140, 155, 166, 228, 262, 313, 349, 379, 439, 489, 493, 528, 557], "ζ = 3/8*": [31, 44, 56, 57, 66, 66, 90, 92, 96, 104, 126, 137, 160, 170, 240, 253, 312, 332, 391, 428, 495, 496, 530, 551], "ζ = 1/2": [41, 41, 55, 55, 66, 66, 89, 89, 103, 103, 131, 131, 167, 167, 249, 249, 320, 320, 408, 408, 497, 497, 539, 539]}}, "density_of_states": {"bin_width_cm-1": 40, "percent_of_modes": [6, 19, 17, 10, 7, 3, 6, 4, 4, 8, 0, 1, 7, 5, 4]}, "mean_frequency_cm-1": 221, "mean_frequency_by_element_cm-1": {"Rb": 86, "Bi": 106, "O": 346}, "debye_temperature_of_the_mean_frequency_K": 424, "widest_gap_cm-1": 32, "branch_groups": [{"branches": 14, "range_cm-1": [0, 179], "kinetic_energy_percent": {"Rb": 43, "Bi": 39, "O": 18}}, {"branches": 6, "range_cm-1": [211, 444], "kinetic_energy_percent": {"O": 95}}, {"branches": 4, "range_cm-1": [461, 595], "kinetic_energy_percent": {"O": 94}}], "zero_point_energy_meV_per_atom": 41.2, "vibrational_free_energy_meV_per_atom": {"50 K": 40, "100 K": 35, "200 K": 14, "298 K": -16, "600 K": -149, "1000 K": -384}, "vibrational_entropy_J_per_K_mol_atoms": {"50 K": 6.0, "100 K": 13.8, "200 K": 25.4, "298 K": 33.7, "600 K": 49.9, "1000 K": 62.3}, "isochoric_heat_capacity_J_per_K_mol_atoms": {"50 K": 8.6, "100 K": 14.0, "200 K": 19.5, "298 K": 21.9, "600 K": 24.1, "1000 K": 24.6}, "isochoric_specific_heat_at_298_K_J_per_g_K": 0.268, "mean_on_site_force_constant_N_per_m": {"Rb": 41, "Bi": 273, "O": 134}, "rms_displacement_along_one_axis_at_298_K_Å": null, "rms_displacement_along_one_axis_at_0_K_Å": null, "rms_displacement_by_axis_at_298_K_Å": null}, "ground_state": {"method": "r²SCAN", "program": "dft", "energy_above_hull_meV_per_atom": 0, "magnetic_order": "none"}, "notes_on_the_results": {"notes": ["No mode is imaginary at the wavevectors that were calculated. Between them the interpolation dips to 5i cm⁻¹ in a few modes, which is probably its own error.", "The zone's boundary is listed only where a wave doubles the cell. The softest mode there has 77% of its kinetic energy on Bi, 13% on Rb and 10% on O, and moves the atoms mostly along b.", "The displacements are unsettled and may be far off, and the sums at 50 to 200 K are less sure than the rest, since they rest on the longest waves, which the interpolation makes too soft.", "The dispersion's lines are in the reciprocal axes of the conventional cell, and run from Γ up to the wave that doubles the primitive cell. A point with * is interpolated, which is least sure for the lowest branches, and can make a real mode imaginary. At ζ = 0 the longitudinal modes have their shift for that direction. Here the interpolation may well make the lowest modes too soft.", "The remaining notes are on the crystal's structure and ground state.", "Without spin–orbit coupling, a wide gap in r²SCAN of an oxide of Bi is typically within about 10% of the measured edge of absorption."]}, "run_times": {"this_property": ["r²SCAN single point, 15 runs (8 atoms, 192 k-points): 18 to 28 s each on 4 vCPUs (AMD EPYC), summing to 6.5 min.", "r²SCAN single point, 43 runs (16 atoms, 96 k-points): 11 to 19 s each on 16 vCPUs (AMD EPYC), summing to 11 min.", "r²SCAN DFPT permittivity and Born charges with their ground state (8 atoms, 80 k-points, further k-points of its own for the field's response): 12 s on 16 vCPUs (AMD EPYC).", "phonopy, phonon spectrum and thermal properties from given force constants (8 atoms): 3 s on 4 vCPUs (AMD EPYC).", "phonopy, phonon density of states from given force constants (8 atoms): 2 s on 4 vCPUs (AMD EPYC).", "phonopy, phonon dispersion from given force constants (8 atoms): 4 s on 4 vCPUs (AMD EPYC).", "Together these used 3.4 vCPU-hours."]}}